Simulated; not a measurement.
{"formula": "VSe", "space_group": "P6_3/mmc", "property": "surface energy and band edges", "of": {"face": "(1 1 -2 0)", "termination": "Se, with V at 0.14 Å beneath it as cut"}, "method": {"name": "r²SCAN on a slab, with HSE06 for the band edges that are marked so", "program": "dft", "known_error": "Magnets with a gap are untested, and on ten faces of other crystals ionisation energies were on average 0.8 eV too low in r²SCAN and 0.4 eV off in HSE06, and up to 1.7 and 1.1 too low."}, "notes": ["The slab was started in the crystal's magnetic order, and no other was tried at the face.", "The band edges are the crystal's own, and leave out the face's states in the gap.", "The moments are sizes, for each element's outermost atoms, however deep those lie. Each is within a sphere whose radius is about 0.4 of its atom's shortest bond, so a change in that bond at the face changes the value by that alone.", "The cut breaks 20.2 V–Se (2.65 Å) bonds per nm², for the two new faces together.", "The slab's atoms weren't shaken in DFT, so any distortion that orders the orbitals at the face may have been missed. In our tests with a U on six faces whose ions have a choice of orbitals, shaking lowered two surface energies, by 12 and 23%.", "The slab is bare and stoichiometric. A learned potential (PET-OMat) chose its cut and starting positions, from which r²SCAN relaxed it, with its middle held. A reconstruction may have been missed.", "The remaining notes are on the crystal's structure and ground state.", "A non-collinear magnetic order, of which none was calculated, may be lower.", "r²SCAN can choose the wrong magnetic order, or give one to a crystal that really has none."], "caution": "The crystal's structure or ground state is in some doubt; see the notes after the results.", "values": {"surface_energy_J_per_m2": 1.11, "ionisation_energy_eV": 4.94, "electron_affinity_eV": 3.62, "ionisation_energy_hse06_eV": 5.64, "electron_affinity_hse06_eV": 2.95, "gap_at_face_eV": 0.87, "empty_surface_states_below_conduction_bottom_eV": 0.45, "tensile_surface_stress_averaged_over_directions_N_per_m": 0.5, "outer_atoms_move_out_from_slab_middle_A": {"Se": 0.11}, "moment_within_spheres_of_topmost_atoms_μB": {"V": 2.25}, "their_moment_within_spheres_in_the_crystal_μB": {"V": 2.38}}, "structure": {"cell": {"a": 3.75, "c": 6.049}, "sites": [["V", "2a", 0, 0, 0], ["Se", "2c", "1/3", "2/3", 0.25]], "relaxed_in": "r²SCAN", "starting_structure": "a measured one from the Crystallography Open Database", "slab": {"atoms": 48, "thickness_A": 22.3, "surface_cell": {"a": 6.05, "b": 6.55, "gamma": 90.0}}}, "ground_state": {"method": "r²SCAN", "program": "dft", "energy_above_hull_meV_per_atom": 0, "magnetic_order": "antiferromagnetic"}, "notes_on_the_results": {"notes": ["The remaining notes are on the crystal's structure and ground state.", "Its volume ends 11% larger than in the measured structure from which it began, which is beyond the usual error.", "In its magnetic order, a distortion strains the crystal by up to 0.9% and shifts atoms by up to 0.08 Å, which is averaged out in the structure that is given.", "Without a U, the gap in r²SCAN of a compound with moments on an open d shell can be several times too narrow."]}, "run_times": {"this_property": ["The learned potential PET-OMat, first guess at the structure, which DFT may not use (16 atoms): 8 s on 4 vCPUs (Intel Xeon).", "The learned potential PET-OMat, screening and relaxations of candidate slabs, 5 runs: from 30 s (at most 96 atoms, 1 face) to 4.6 min (at most 96 atoms, 9 faces) on 16 vCPUs (AMD EPYC), summing to 11 min.", "r²SCAN relaxation in a fixed cell (32 atoms, 9 k-points, spin-polarised, cell with vacuum, 5 steps): 4 s on one H100 GPU.", "r²SCAN relaxation in a fixed cell, 4 runs (spin-polarised, cell with vacuum): from 26 s (48 atoms, 9 k-points, 3 steps) to 93 s (80 atoms, 9 k-points, 4 steps) on 16 vCPUs (AMD EPYC), summing to 4.0 min.", "r²SCAN relaxation in a fixed cell (32 atoms, 9 k-points, spin-polarised, cell with vacuum, 5 steps): 52 s on 4 vCPUs (Intel Xeon 6975P-C).", "r²SCAN single point, 3 runs (spin-polarised): from 3 s (16 atoms, 5×5×5 k-mesh) to 4 s (48 atoms, 16 k-points, cell with vacuum) on one H100 GPU, summing to 11 s.", "r²SCAN single point, 5 runs (spin-polarised, cell with vacuum): from 16 s (32 atoms, 9 k-points) to 1.7 min (80 atoms, 16 k-points) on 16 vCPUs (AMD EPYC), summing to 4.0 min.", "r²SCAN single point, 4 runs (spin-polarised): from 25 s (16 atoms, 48 k-points) to 99 s (32 atoms, 12 k-points, cell with vacuum) on 4 vCPUs, summing to 3.3 min.", "r²SCAN single point with band energies, 3 runs (spin-polarised, cell with vacuum): from 65 s (48 atoms, 12 k-points, bands at 16 k-points) to 4.1 min (80 atoms, 16 k-points, bands at 20 k-points) on 16 vCPUs (AMD EPYC), summing to 7.8 min.", "r²SCAN single point with band energies (16 atoms, 36 k-points, bands at 1 k-point, spin-polarised): 9 s on 4 vCPUs (AMD EPYC).", "HSE06 single point with band energies (16 atoms, 36 k-points, bands at 3 k-points, spin-polarised): 88 s on 16 vCPUs (AMD EPYC).", "HSE06 single point, 2 runs (32 atoms, spin-polarised, cell with vacuum): 28 min (4 k-points) and 37 min (9 k-points) on 16 vCPUs (AMD EPYC).", "HSE06 single point (48 atoms, 6 k-points, spin-polarised, cell with vacuum): 65 min on 32 vCPUs (AMD EPYC).", "Together these used 60 vCPU-hours and 15 s of an H100.", "These runs were for 3 cuts of its faces together."]}}